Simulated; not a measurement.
{"reaction": "TaH5 + HF → TaH4F + H2", "what": "Exchange of H in tantalum pentahydride with HF, in the gas", "about": "Each species is calculated as one uncharged molecule in vacuum, in its lowest form found, whatever its form in a real solid, liquid or vapour. Molecules are chosen to fill series, and some have never been made.", "series": ["Exchange of X in TaX5 with HF, in the gas", "Exchange of H in TaH5 with a co-reactant, in the gas"], "method": {"program": "The DFT code, in Gaussian basis sets, with all electrons and scalar relativity (X2C).", "structures": "Shapes, conformers and spins were searched with the learned potential OrbMol-v2. The lowest few of each spin were then relaxed in PBE0-D3(BJ), which also gave the harmonic vibrations. That used x2c-TZVPPall on C and H, and the energies' basis on other atoms.", "energies": "Single points on those structures, each with a search for lower electronic states, in x2c-TZVPPall (quadruple zeta from K on) with added diffuse functions, and with no counterpoise correction. Open shells are unrestricted, and so is a singlet where that lowers it. Each species has the spin that is lowest in ωB97M-V, which is the main method. ωB97M(2) is a double hybrid.", "CCSD(T)": "On restricted Hartree–Fock orbitals, in x2c-TZVPPall, plus MP2's change on going to x2c-QZVPPall with added diffuse functions. Hf to Hg instead have cc-pwCVTZ-PP and cc-pwCVQZ-PP, with core potentials. The valence is correlated, with any shells just under it, and the rest is frozen. It isn't extrapolated to a complete basis.", "thermal_terms": "An ideal gas at 1 bar, of rigid rotors with PBE0-D3(BJ)'s unscaled harmonic vibrations. The entropy of modes under about 100 cm⁻¹ is damped by Grimme's formula. Only one conformer counts, so entropies and free energies of floppy molecules are rough. All the methods share these terms, and the spin–orbit shift.", "charges_and_bond_orders": "Intrinsic charges and spin populations come from the DFT code's own form of intrinsic atomic orbitals, and bond orders are Wiberg–Mayer indices in similar orbitals.", "spin_orbit_coupling": "Its shift is that of self-consistent two-component PBE0, in a triple-zeta basis with spin–orbit core potentials on heavy atoms. A light degenerate radical has its first-order lowering instead, and a free F, Cl or Br atom has its hydride's shift plus that lowering (an atom's from the DFT code's built-in PBE atom)."}, "check_against_measurements": "On 30 measured exchange enthalpies (nearly all the mean, per ligand, of replacing all of a centre's halides, methyls or hydrides with HF or water), ωB97M-V is off by a mean of 5 kJ/mol (11%), and passes the marks that were set beforehand. Its changes between like molecules are 19% off, and 58 of the 58 clear ones have the right sign. The other methods' mean errors are PBE0-D3(BJ) 15% on 32, r²SCAN-D4 10% on 32, ωB97M(2) 9.7%, CCSD(T) 7.6%. Cases that the two ωB97M functionals were probably fitted to don't count for those.", "check_of_the_search": "Of 139 random reactions that were searched again, with 2.5 times the effort and other random starts, 0 of 263 species and 2 of 32 saddles came out over 4 kJ/mol lower. The largest fall in a barrier was 41 kJ/mol (13%). The reaction enthalpies moved by a mean of 0.1 kJ/mol (0.04%). That leaves out 1 whose repeat hadn't ended.", "products_less_reactants": {"enthalpy_at_298_K_kJ_per_mol": {"ωB97M-V": -221.3, "PBE0-D3(BJ)": -215.4, "r²SCAN-D4": -231.4, "ωB97M(2)": -226.9, "CCSD(T)": -228.5}, "agreement": "The 5 values agree on its sign. They span 16 kJ/mol, or 7% of ωB97M-V's.", "its_parts_kJ_per_mol": {"ωB97M-V electronic energy": -217.5, "spin–orbit shift": 1.6, "PBE0-D3(BJ) zero-point energy": -5.8, "heating to 298 K": 0.3}, "PBE0-D3(BJ)_entropy_at_298_K_J_per_mol_K": -15, "ωB97M-V_Gibbs_energy_at_1_bar_kJ_per_mol": {"298 K": -217, "500 K": -214, "700 K": -212}, "D3(BJ)_dispersion's_part_of_PBE0's_value_kJ_per_mol": -0.2}, "barrier": {"path": "One step, in the reactant's spin, in which one molecule of the co-reactant binds to the centre, and passes a hydrogen to the leaving ligand's donor atom. No other mechanism was searched, and one may be faster. Any complex of the two reactants isn't calculated here. Where a Lewis acid meets a base such as NH3 or H2O, the barrier from their complex can be higher by 100 kJ/mol or more.", "search": "It's the lowest found in 16 tries with the learned potential OrbMol-v2, refined in PBE0-D3(BJ). It was followed downhill to both sides in PBE0-D3(BJ) too.", "check_against_measurements": "This kind of step is unchecked, as the check had no such case. A check on 9 measured activation energies (of β-hydride elimination from alkyls of B, Al and Ga, and of the decay of SiH4, Si2H6 and GeH4) missed its marks, as only 5 gave a saddle in PBE0. With ωB97M-V added for such saddles, 9 of the same cases give one, and ωB97M-V is off by a mean of 10 kJ/mol (6.3%), and most on Si2H6, whose saddle lies under its products. Its changes between like molecules are 83% off, and too few are clear for a verdict.", "notes": ["The saddle lies below the separate reactants, which first bind to each other."], "from_the_separate_reactants_to_the_saddle_without_tunnelling": {"enthalpy_at_298_K_kJ_per_mol": {"ωB97M-V": -39.7, "PBE0-D3(BJ)": -44.3, "r²SCAN-D4": -56.2, "ωB97M(2)": -41.4, "CCSD(T)": -36.2}, "agreement": "The 5 values agree on its sign. They span 20 kJ/mol, or 50% of ωB97M-V's.", "its_parts_kJ_per_mol": {"ωB97M-V electronic energy": -40.2, "spin–orbit shift": 0.9, "PBE0-D3(BJ) zero-point energy": 7.5, "heating to 298 K": -7.9}, "PBE0-D3(BJ)_entropy_at_298_K_J_per_mol_K": -134, "ωB97M-V_Gibbs_energy_at_1_bar_kJ_per_mol": {"298 K": 0, "500 K": 28, "700 K": 56}, "D3(BJ)_dispersion's_part_of_PBE0's_value_kJ_per_mol": -3.4}, "saddle_in_PBE0-D3(BJ)": {"imaginary_wavenumber_cm⁻¹": 398, "breaking": [{"bond": "F–H", "length_Å": 1.051, "order": 0.46}, {"bond": "Ta–H", "length_Å": 1.844, "order": 0.57}], "forming": [{"bond": "H–H", "length_Å": 1.175, "order": 0.25}, {"bond": "Ta–F", "length_Å": 2.222, "order": 0.34}], "moving_hydrogen's_intrinsic_charge_e": 0.39, "centre's_intrinsic_charge_e": 1.19, "atoms_Å": "Ta 0.000 0.000 0.000; H 1.517 0.403 0.788; H -0.423 0.650 -1.544; H -0.726 1.581 0.217; H -1.052 -1.056 0.950; H 1.354 -0.430 -1.176; F -0.284 -1.778 -1.302; H 0.608 -1.269 -1.524"}}, "rates": {"method": "Transition-state theory for this one path, with no tunnelling or recrossing, for a free precursor molecule in 100 Pa of the co-reactant. It's capped where the step or its reverse would outrun the collisions of hard spheres 5 Å across. Where the two bind by over about 90 kJ/mol, most of the precursor can be held as their complex, and reacts more slowly than this. It's the forward rate alone, in the high-pressure limit, so a small molecule at a reactor's pressure can be far slower, and a surface far faster. The rates aren't checked against measurements, and an error of 10 kJ/mol changes one 8-fold at 300 °C. The methods share their entropies, whose error can be tenfold too, and isn't in the spread.", "200 °C": {"log10_of_the_rate_per_s": {"ωB97M-V": 7.0, "PBE0-D3(BJ)": 7.0, "r²SCAN-D4": 7.0, "ωB97M(2)": 7.0, "CCSD(T)": 6.9}, "spread_across_methods_in_powers_of_ten": 0.0, "at the cap that the reactants' meeting sets": ["ωB97M-V", "PBE0-D3(BJ)", "r²SCAN-D4", "ωB97M(2)"]}, "300 °C": {"log10_of_the_rate_per_s": {"ωB97M-V": 6.6, "PBE0-D3(BJ)": 6.9, "r²SCAN-D4": 6.9, "ωB97M(2)": 6.7, "CCSD(T)": 6.3}, "spread_across_methods_in_powers_of_ten": 0.6, "at the cap that the reactants' meeting sets": ["PBE0-D3(BJ)", "r²SCAN-D4"], "in_ωB97M-V": {"set_by": "the saddle", "ΔH_kJ_per_mol": -42, "log10_of_the_prefactor_of_exp(−ΔH/RT)_per_s": 2.7}}, "400 °C": {"log10_of_the_rate_per_s": {"ωB97M-V": 6.1, "PBE0-D3(BJ)": 6.4, "r²SCAN-D4": 6.9, "ωB97M(2)": 6.2, "CCSD(T)": 5.8}, "spread_across_methods_in_powers_of_ten": 1.1, "at the cap that the reactants' meeting sets": ["r²SCAN-D4"], "in_ωB97M-V": {"set_by": "the saddle", "ΔH_kJ_per_mol": -43, "log10_of_the_prefactor_of_exp(−ΔH/RT)_per_s": 2.8}}}, "species": [{"species": "TaH5", "name": "tantalum pentahydride", "formula": "H5Ta", "spin": "singlet", "starts_relaxed": {"by the learned potential": 16, "by DFT, until clearly higher": 3}, "in_PBE0-D3(BJ)": {"bonds_to_the_centre": [{"ligand": "H", "count": 4, "distances_Å": {"Ta–H": 1.743}, "bond_order": 0.9, "relaxed_force_constant_N_per_m": 184, "ligand's_intrinsic_charge_e": -0.21}, {"ligand": "H", "count": 1, "distances_Å": {"Ta–H": 1.78}, "bond_order": 0.91, "relaxed_force_constant_N_per_m": 198, "ligand's_intrinsic_charge_e": -0.31}], "angles_degrees": {"H–Ta–H": [77, 118, 124]}, "centre's_charge_e": {"intrinsic": 1.16, "Bader": 2.18}, "dipole_moment_D": 1.72, "highest_filled_level_eV": -8.74, "orbital_gap_eV": 5.83, "zero_point_energy_kJ_per_mol": 83.4, "entropy_at_298_K_J_per_mol_K": 261, "strongest_harmonic_infrared_bands_[cm⁻¹,km/mol]": [[214, 36], [751, 116], [1840, 374], [1911, 633], [1960, 53]], "atoms_Å": "Ta 0.000 0.000 0.000; H 1.300 0.725 0.906; H -0.480 0.501 -1.599; H -0.580 1.622 0.271; H -0.894 -1.341 0.756; H 1.399 -0.394 -0.963"}}, {"species": "HF", "name": "hydrogen fluoride", "formula": "HF", "smiles": "F", "spin": "singlet"}, {"species": "TaH4F", "name": "fluorotetrahydridotantalum", "formula": "H4FTa", "spin": "singlet", "starts_relaxed": {"by the learned potential": 16, "by DFT, until clearly higher": 4}, "in_PBE0-D3(BJ)": {"bonds_to_the_centre": [{"ligand": "H", "count": 2, "distances_Å": {"Ta–H": 1.739}, "bond_order": 0.87, "relaxed_force_constant_N_per_m": 213, "ligand's_intrinsic_charge_e": -0.2}, {"ligand": "H", "count": 1, "distances_Å": {"Ta–H": 1.721}, "bond_order": 0.83, "relaxed_force_constant_N_per_m": 222, "ligand's_intrinsic_charge_e": -0.14}, {"ligand": "H", "count": 1, "distances_Å": {"Ta–H": 1.785}, "bond_order": 0.84, "relaxed_force_constant_N_per_m": 199, "ligand's_intrinsic_charge_e": -0.33}, {"ligand": "F", "count": 1, "distances_Å": {"Ta–F": 1.834}, "bond_order": 0.93, "relaxed_force_constant_N_per_m": 488, "ligand's_intrinsic_charge_e": -0.42}], "angles_degrees": {"F–Ta–H": [105, 116, 120], "H–Ta–H": [63, 102, 124, 125]}, "centre's_charge_e": {"intrinsic": 1.29, "Bader": 2.29}, "dipole_moment_D": 1.16, "highest_filled_level_eV": -8.14, "orbital_gap_eV": 5.29, "zero_point_energy_kJ_per_mol": 76.0, "entropy_at_298_K_J_per_mol_K": 289, "strongest_harmonic_infrared_bands_[cm⁻¹,km/mol]": [[288, 200], [798, 96], [1850, 254], [1925, 337], [1966, 100]], "atoms_Å": "Ta 0.000 0.000 0.000; H 0.582 0.829 1.414; H -1.217 0.600 -1.088; H -0.508 1.630 0.216; H -0.828 -1.405 0.726; F 1.487 -0.238 -1.047"}}, {"species": "H2", "name": "hydrogen", "formula": "H2", "smiles": "[H][H]", "spin": "singlet"}], "run_times": ["search over shapes, conformers and spins, with the learned potential OrbMol-v2, 4 runs (2 to 6 atoms): 10 to 26 s each on 4 vCPUs (AMD EPYC).", "PBE0-D3(BJ) relaxations and vibrations, in the DFT code, 4 runs (2 to 6 atoms): 3 to 248 s each on 4 vCPUs (AMD EPYC).", "single points in four functionals, with PBE0's charges and bond orders, in the DFT code, 5 runs (2 to 8 atoms): 9 to 83 s each on 4 vCPUs (AMD EPYC).", "PBE0 single points without and with spin–orbit coupling, in the DFT code, 5 runs (2 to 8 atoms): 3 to 11 s each on 4 vCPUs (AMD EPYC).", "CCSD(T) in a triple-zeta basis, and MP2 in a quadruple-zeta one, in the DFT code, 3 runs (6 to 8 atoms): 12 to 35 s each on 8 vCPUs (AMD EPYC, Intel Xeon).", "CCSD(T) in a triple-zeta basis, and MP2 in a quadruple-zeta one, in the DFT code, 2 runs (2 atoms): 3 s each on 4 vCPUs (AMD EPYC).", "search for the saddle point, with the learned potential OrbMol-v2 (8 atoms): 106 s on 4 vCPUs (AMD EPYC).", "PBE0-D3(BJ) saddle search and vibrations, in the DFT code (8 atoms): 247 s on 4 vCPUs (AMD EPYC)."]}